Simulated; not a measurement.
{"formula": "TlMn2O4", "space_group": "C2/c", "property": "orbital make-up of the electronic states", "method": {"name": "r²SCAN+U (U = 1.7 eV on Mn), with Löwdin's projections of the states", "program": "our DFT code", "known_error": "In our tests on eleven compounds of Cr to Ni, VASP's U, which acts on other orbitals than our DFT code's, gave the d states 1 to 9 points more of the valence edge, in one made the lowest empty state another band's, and moved the d states' centre up by up to 0.4 eV and the anion's p down by up to 0.6 in the five where those were compared, while another choice of orbitals often changes a share by 10 to 60% of itself."}, "notes": ["Our DFT code projects the states on free atoms' orbitals, made orthogonal by Löwdin's method, and our own script averages over energy, so counts and shares are approximate.", "A shell's centre is the mean energy of the middle 80% of its filled states, over all its element's atoms, and its marks are the means around their 10% and 90% points. Its count includes its share of the bonds, so a formally empty shell has one too.", "What a shell has below the lowest energy that is counted, as in the 2s bands of N, O and F, is left out, so its count can be short.", "Energies are from the Fermi level, and states are counted down to −12 eV, or −17 for Tl 6s. A shell may have gaps between its marks, so its centre is a mean and needn't be a level. Weight in a distant band can pull a mark far out, and the centre too.", "The U lowers the filled states of the shell that it acts on and raises the empty ones, so these figures depend on its size.", "Densities of states are of both spins, and are converged to about 5%, except beside narrow peaks and in dips. Those at the Fermi level are averaged over about 0.1 eV, so beside a steep edge they take in its tail.", "The rest of the states lies in shells that aren't named, such as most elements' outer s, or in no orbital, as between the atoms. Most metals' empty p shells aren't projected on, so their neighbours' counts and shares take in part of that weight.", "These states are calculated without spin–orbit coupling, which would split Tl 6p.", "The remaining notes are on the crystal's structure and ground state.", "r²SCAN+U can choose the wrong magnetic order, or give one to a crystal that really has none."], "caution": "The crystal's structure or ground state is in some doubt; see the notes after the results.", "values": {"filled_shells": {"Tl 6s": {"electrons_per_atom": 0.9, "centre_eV": -6.59, "lower_mark_eV": -8.0, "upper_mark_eV": -1.8}, "Tl 6p": {"electrons_per_atom": 0.8, "centre_eV": -4.81, "lower_mark_eV": -7.1, "upper_mark_eV": -2.1}, "Mn 3d": {"electrons_per_atom": 5.0, "centre_eV": -3.8, "lower_mark_eV": -6.1, "upper_mark_eV": -1.2}, "O 2p": {"electrons_per_atom": 5.1, "centre_eV": -4.25, "lower_mark_eV": -6.6, "upper_mark_eV": -2.1}}, "states_at_the_fermi_level_per_eV_per_atom": 0.14, "mean_states_per_eV_per_atom_in_ranges_from_the_fermi_level": {"−1.5 to 0 eV": 0.28, "−0.3 to 0 eV": 0.24, "0 to 0.3 eV": 0.12, "0 to 1.5 eV": 0.22}, "shares_at_the_fermi_level_percent": {"O 2p": 43, "Mn 3d": 41, "Tl 6s": 7, "Tl 6p": 2, "the rest": 7}, "states_at_the_fermi_level_per_eV_per_atom_of_its_element": {"Tl 6s": 0.075, "Tl 6p": 0.017, "Mn 3d": 0.2, "O 2p": 0.11}}, "structure": {"cell": {"a": 8.646, "b": 8.816, "c": 6.291, "beta": 132.01}, "sites": [["Tl", "4e", 0, 0.388, 0.25], ["Mn", "4a", 0, 0, 0], ["Mn", "4c", 0.25, 0.25, 0], ["O", "8f", 0.0204, 0.241, 0.9907], ["O", "8f", 0.2221, 0.0295, 0.9611]], "relaxed_in": "r²SCAN+U (U = 1.7 eV on Mn)", "starting_structure": "a calculated one from the Alexandria database"}, "ground_state": {"method": "r²SCAN+U", "program": "our DFT code", "energy_above_hull_meV_per_atom": 84, "magnetic_order": "antiferromagnetic", "kind_of_order_is_decided_in_this_method": false}, "notes_on_the_results": {"notes": ["Within 1.5 eV of the Fermi level the density of states, per eV and atom and averaged over about 0.1 eV, is highest (0.48) at −0.70 eV. It stays above half of that from −0.83 to −0.18 eV. Within 1.5 eV of the Fermi level it is lowest (0.051) at −0.95 eV.", "The remaining notes are on the crystal's structure and ground state.", "Another structure of this formula, one built by analogy with a form of BaMn₂O₄, in space group P2_1/m, lies 73 meV per atom below the crystal.", "In its magnetic order, a distortion shifts atoms by up to 0.01 Å, which is averaged out in the structure that is given.", "The electrons with a U may settle in several states, and this is the lowest that a search found in this cell.", "The crystal comes out as a metal with its U, which suits insulators: a U favours moments, and an order of charges or orbitals that would open a gap can be missed."]}, "run_times": {"this_property": ["Our DFT code, r²SCAN+U single point with density of states (28 atoms, 144 k-points, 847-point k-mesh for the density of states, spin-polarised): 6.4 min on 16 vCPUs (Intel Xeon)."]}}